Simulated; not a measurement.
{"formula": "Zr2SnN", "space_group": "P6_3/mmc", "property": "optical response and colour of a metal", "method": {"name": "r²SCAN", "program": "dft", "known_error": "In our tests on 21 metals, its reflectance near 633 nm missed the measured one by 4 percentage points in the median, but by 19 to 28 in copper, TiN and AuAl₂, and in an earlier test by 38 in VN."}, "notes": ["The spectrum is that of independent particles, without local fields or spin–orbit coupling. The free electrons' damping isn't calculated, but taken as 0.1 eV. The transitions between bands are smeared by 0.1 eV, and their lifetimes, which would smooth peaks and dips, are left out.", "A reflectance is a flat surface's at normal incidence, and the colour is that of its mirror reflection in daylight. They and ε are means over polarisations. The film is free-standing and has that mean ε, and the sunlight is AM1.5G. The sphere is far smaller than the wavelength, and a value for a range is a mean over photon energy. The dip is the lowest clear local minimum from 390 to 750 nm, and its place is only rough.", "The lowest plasmon is taken as the first energy at which ε₁ rises through zero with an ε₂ under 2, or under 5 if that zero is sharp. The strongest peak of energy loss can lie far higher. Over 8 eV ε₁ often grazes zero, so the plasmon can be many eV wide, and another zero could have counted. Its energy hasn't been tested against measurement."], "values": {"unscreened_plasma_energy_of_free_electrons_eV": 5.41, "least_unscreened_plasma_energy_over_polarisations_eV": 3.48, "polarisation_of_plasmon_and_onset": "across c", "lowest_plasmon_eV": 14.7, "interband_onset_eV": null, "reflectance_percent": {"450 nm": 57, "550 nm": 53, "633 nm": 50, "650 nm": 50}, "permittivity_at_633_nm": {"ε1": 3.1, "ε2": 18}, "dip_in_reflectance": {"wavelength_nm": 650, "reflectance_percent": 50}, "interband_ε2": {"0.5 eV": 42, "0.75 eV": 43, "1 eV": 39, "1.25 eV": 20, "1.5 eV": 16, "2 eV": 19, "3 eV": 13, "5 eV": 7.8}, "colour_CIELAB": {"L*": 78, "a*": -1, "b*": -3, "C*": 4}, "sunlight_absorbed_by_an_opaque_piece_percent": 39, "daylight_through_a_10_nm_film_percent": 22, "width_of_hyperbolic_range_eV": 0.0, "absorption_of_a_small_sphere_in_water_um2_per_um3": {"400 to 700 nm": 15, "700 to 1350 nm": 5.8}, "mean_interband_ε2_from_800_to_2500_nm": 32}, "structure": {"cell": {"a": 3.305, "c": 14.63}, "sites": [["Zr", "4f", "1/3", "2/3", 0.5857], ["Sn", "2c", "1/3", "2/3", 0.25], ["N", "2a", 0, 0, 0]], "relaxed_in": "r²SCAN", "starting_structure": "a calculated one, made by putting other elements into a structure from the Materials Project or the Crystallography Open Database and relaxing it with the learned potential PET-OMat"}, "ground_state": {"method": "r²SCAN", "program": "dft", "energy_above_hull_meV_per_atom": 54, "magnetic_order": "none"}, "notes_on_the_results": {"notes": ["The free electrons' plasma energy is 5.41 eV (6.1 across c and 3.5 along c). The plasmon is given for light polarised across c, where the crystal conducts best. That polarisation's ε₁ first rises through zero at 1.92 eV, but with an ε₂ of 16 that is too damped to count as a plasmon. The lowest zero that is sharp, or has little loss, is the plasmon at 14.70 eV.", "Up to 8 eV, the mean ε₂ of the transitions between bands has local peaks of 20 at 2.3 eV and 9.9 at 6.8 eV. For light polarised across c, the ε₂ of the transitions between bands is already over 1 at 0.3 eV, the lowest energy that is looked at, so no onset is given. A clear window, in which it stays under 1 just above the plasmon, is looked for only where the plasmon lies under 5 eV.", "The absorption of a small sphere of it in water has no strong, clear peak between 0.5 and 5 eV, but rises to 59 μm² per μm³ by 5 eV. The sphere's plasmon needs ε₁ near −3.5 and a small ε₂.", "From 4.68 eV to 5.70 eV, ε₁ is negative for one polarisation and positive for another, and that is the widest of several such stretches. But to count as hyperbolic it has to be larger in size than ε₂ in both, and no such range is 0.05 eV wide. Within that stretch it comes nearest at 5.00 eV, where ε is −2.1 + 7.8i across c and 2.3 + 7.7i along c."]}, "run_times": {"this_property": ["r²SCAN single point with independent-particle optics (8 atoms, 507 k-points, 107 bands, k·p interpolation between the k-points): 56 s on 4 vCPUs (Intel Xeon)."]}}